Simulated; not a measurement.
{"formula": "GeS", "space_group": "P6_3mc", "property": "relaxed structure and formation energy", "method": {"name": "r²SCAN+rVV10", "program": "dft", "known_error": "On layered crystals in our tests, it missed measured formation enthalpies by 0.08 eV per atom and volumes by 1.9% on average. Its competing phases and elements may have used any of our builds. Put on one zero, their energies agreed within 0.13 meV per atom in nine of ten, but about one magnetic run in fifty ended in another state."}, "notes": ["A learned potential took the relaxation's first steps, and DFT finished it. No distortion of lower symmetry was looked for, except any that an order of spins or orbitals brings, so the crystal may be unstable against one.", "The hull is built from a list of measured and predicted phases of these elements, in the same method. Most of those were relaxed by a learned potential and then loosely by DFT, which in a few left the potential's cell as it was.", "The formation energy is relative to diamond Ge and orthorhombic S₈."], "caution": "Some of these results are doubtful; see the notes after them.", "values": {"formation_energy_eV_per_atom": -0.214, "energy_above_hull_meV_per_atom": 85, "cohesive_energy_eV_per_atom": 3.78, "band_gap_eV": 0.58, "gap_is_direct": false, "least_direct_gap_eV": 1.82, "density_g_per_cm3": 3.7, "volume_Å3_per_atom": 23.46, "magnetic_order": "none", "dimensions_of_bonding": 2, "is_polar": true, "nearest_neighbours_Å": {"Ge–S": 2.42}, "neighbours": {"Ge": "3 S at 2.42 Å [GeS₃ trigonal pyramid]", "S": "3 Ge at 2.42 Å"}, "shortest_distances_of_other_pairs_Å": {"Ge–Ge": 3.48}, "lowest_mixture_of_other_formulas": [{"formula": "GeS2", "space_group": "I-42d", "share_of_atoms": 0.75, "formation_energy_eV_per_atom": -0.399, "structure_is_from": "the Materials Project"}, {"formula": "Ge", "share_of_atoms": 0.25}], "energy_above_that_mixture_meV_per_atom": 85}, "measured": ["Measured on GeS (Pnma): band gap 1.59 eV (single crystal, room-temperature absorption).", "Measured on GeS (phase not stated): band gap 1.65 eV (indirect, bulk).", "Measured on GeS (Pnma): band gap 1.6 eV.", "Measured on GeS (Pnma): cohesive energy 715 kJ/mol, or 3.71 eV per atom (heats of formation).", "Measured on GeS (Pnma): cohesive energy 715 kJ/mol (heats of formation).", "Measured on GeS (amorphous): density 3.31 g/cm³ (freshly precipitated powder).", "Measured on GeS (amorphous): density 3.31 g/cm³.", "Measured on GeS (orthorhombic, Pnma): formation enthalpy -69 kJ/mol, or -0.358 eV/atom.", "Measured on GeS (Pnma): formation enthalpy -69 kJ/mol (298 K).", "Measured on GeS (Pnma): smallest direct gap 1.59 eV (single crystal, 295 K, photoreflectance).", "Measured on GeS (Pnma): smallest direct gap 1.6 eV (single crystal, room-temperature absorption).", "Measured on GeS (Pnma): volume 20.48 Å³/atom (diffraction).", "Measured on GeS (Pnma): volume 20.54 Å³/atom (diffraction)."], "structure": {"cell": {"a": 3.485, "c": 8.922}, "sites": [["Ge", "2a", 0, 0, 0], ["S", "2b", "1/3", "2/3", 0.1505]], "relaxed_in": "r²SCAN+rVV10", "before_relaxation": {"source": "a calculated one from the Alexandria database", "space_group": "P6_3mc", "cell": {"a": 3.523, "c": 9.54}, "sites": [["Ge", "2a", 0, 0, 0], ["S", "2b", "1/3", "2/3", 0.1421]]}}, "notes_on_the_results": {"notes": ["With a gap as narrow as this crystal's, r²SCAN+rVV10 can put the wrong valley lowest, as it does in Ge.", "Through its 3 S, Ge shares corners with 6 Ge (Ge–S–Ge 92°).", "The strongest bonds, judged by their lengths, form layers, and the shortest contact between those is Ge–S at 3.71 Å.", "Another structure of this formula, a measured one (COD 2107064) in space group Pnma, lies 65 meV per atom below the crystal. That structure has a formation energy of −0.280 eV per atom and 21.1 Å³ per atom, and is listed with 8 atoms in its primitive cell. On its own mesh of k-points, that structure's gap is 1.3 eV in r²SCAN+rVV10.", "No moments survive from a start with parallel spins.", "The band gap is indirect, from Γ to a point near k = (0.42, 0, 0). The least direct gap lies at Γ. Here k is in the reciprocal axes of the conventional cell.", "At its size, the gap in r²SCAN+rVV10 is typically 20 to 40% too narrow, by our tests, and can be under half the real one."]}, "run_times": {"relaxation_and_ground_state": ["The learned potential PET-MAD, first guess at the structure, which DFT may not use (4 atoms): 12 s on 4 vCPUs (AMD EPYC).", "r²SCAN+rVV10 single point (4 atoms, 147 k-points, spin-polarised): 6 s on 4 vCPUs (AMD EPYC).", "r²SCAN+rVV10 relaxation, 3 runs (4 atoms): from 10 s (147 k-points, 7 steps) to 13 s (324 k-points, 6 steps) on 4 vCPUs (AMD EPYC), summing to 34 s.", "r²SCAN+rVV10 single point with band energies, 2 runs (4 atoms, 324 k-points): 5 s (bands at 13 k-points) and 11 s (bands at 121 k-points) on 4 vCPUs (AMD EPYC).", "Together these used 4.5 vCPU-minutes."]}}